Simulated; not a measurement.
{"material": "Hf₂Cu on Ge(110)", "family": "metallic compounds on silicon and germanium", "design": {"semiconductor": "Ge", "face": "(110)", "contact": "Hf2Cu"}, "name": "Hf₂Cu on Ge(110)", "semiconductor": "Ge", "semiconductor_face": "(110)", "contact": "Hf2Cu", "contact_structure": "relaxed from COD 1524980", "contact_space_group": "I4/mmm", "spin": "none, so any magnetic order is left out", "terminating_element": null, "segregated_element": null, "method": "Periodic cells of alternating semiconductor and contact, each with two interfaces and its own orientation of the contact, which takes the strain. The learned potential PET-MAD chose each cell's endings and arrangement. Our DFT code then relaxed all but the semiconductor's middle in r²SCAN (PAW, 480 eV). A barrier joins r²SCAN's Fermi level to the bulk's HSE06 band edges through the electrostatic potential in that middle, with spin–orbit coupling in the valence edge. It and the interface energy are means of the cell's two interfaces. The interface energy is against the bulk semiconductor and the strained contact, whose strain energy is the learned potential's, at the chemical potentials given, which are in the middle of any range that is left free, and against the pure element for any added atoms. That with no reservoir has each cell at the potentials that favour it least, of those that the two crystals allow. A relaxation has settled once its forces are under 0.12 eV/Å and the next step promises under 0.03 eV, or once they are under 0.35 eV/Å and two steps have gained under 0.03 eV.", "check_against_measurements": {"summary": "This method failed its comparison with measurements on such contacts. Against published barriers of 12 compound contacts on Si and Ge, half of them sputtered nitrides and most with one reading, it was 0.30 eV off (root mean square). The difference between two contacts was 0.36 eV off, which is worse than the 0.26 eV of predicting none, and had the right sign in only 7 of 18 pairs that differ by 0.2 eV or more. Three of the nitrides, including the worst miss, had an amorphous layer at the interface, which the calculation lacks, but it fails without them too. SiGe and interface energies are unchecked. So these values are this method's, and aren't known to be a real contact's.", "properties": {}}, "known_limit": "In the comparison with measurements, six of the seven contacts on Ge whose electron barriers were calculated under 0.35 eV measure 0.49 to 0.60 eV. So a low calculated electron barrier on Ge, or a high one for holes, is probably not a real contact's.", "notes": ["every interface is clean and at 0 K; the search lets the outer 3 to 4 Å of each crystal mix, which for a reactive metal can take up most or all of the contact, as that may be only 11 Å thick", "the search is short and can miss the lowest arrangement, and the barriers have no image lowering or band bending", "the k-mesh is shifted to leave out the zone's centre, so states at a band's very edge aren't sampled; a negative barrier means that the Fermi level lies in the band, and its size is rough", "VASP supplied the band edges' small steps from the k-mesh to the true extrema, and the spin–orbit shift"], "caution": "Some of these results are doubtful; see the notes after them.", "electron_barrier_eV": 0.39, "hole_barrier_eV": 0.26, "hse06_band_gap_eV": 0.65, "interface_energy_J_per_m2": -0.34, "interface_energy_with_no_reservoir_J_per_m2": -0.21, "values_are": "means over the cells", "cells_without_a_result": 0, "barrier_standard_error_eV": 0.14, "barrier_standard_error_is": "from the 0.14 eV by which such a contact's cells usually scatter", "chemical_potentials_against_the_elements_eV": {"Ge": 0.0, "Hf": -0.12, "Cu": -0.23}, "cells": [{"contact_face": "(101)", "contact_strains_percent": [1.7, -2.0], "area_angstrom2": 91.1, "formula": "Cu20Ge104Hf53", "electron_barrier_eV": 0.39, "hole_barrier_eV": 0.26, "interface_energy_J_per_m2": -0.34, "rough_electron_barriers_at_the_semiconductors_upper_and_lower_faces_from_the_field_in_its_middle_eV": [0.5, 0.29], "k_mesh": [4, 4, 1], "largest_force_eV_per_angstrom": 0.112, "relaxation_settled": true, "thickest_mixed_layer_angstrom": 2.9, "contact_atoms": 73, "contact_atoms_over_3.6_angstrom_from_the_semiconductors": 34, "structure_from_the_learned_potential": {"lattice_angstrom": [[8.027, 5.676, 0.0], [-8.027, 5.676, 0.0], [-1.787, 1.451, 40.308]], "species": ["Hf", "Hf", "Hf", "Hf", "Hf", "Cu", "Cu", "Cu", "Cu", "Cu", "Hf", "Hf", "Hf", "Hf", "Hf", "Ge", "Ge", "Ge", "Hf", "Ge", "Ge", "Ge", "Hf", "Hf", "Hf", "Ge", "Ge", "Hf", "Hf", "Ge", "Ge", "Ge", "Ge", "Ge", "Ge", "Ge", "Ge", "Ge", "Ge", "Ge", "Ge", "Ge", "Ge", "Ge", "Ge", "Ge", "Ge", "Ge", "Ge", "Ge", "Ge", "Ge", "Ge", "Ge", "Ge", "Ge", "Ge", "Ge", "Ge", "Ge", "Ge", "Ge", "Ge", "Ge", "Ge", "Ge", "Ge", "Ge", "Ge", "Ge", "Ge", "Ge", "Ge", "Ge", "Ge", "Ge", "Ge", "Ge", "Ge", "Ge", "Ge", "Ge", "Ge", "Ge", "Ge", "Ge", "Ge", "Ge", "Ge", "Ge", "Ge", "Ge", "Ge", "Ge", "Ge", "Ge", "Ge", "Ge", "Ge", "Ge", "Ge", "Ge", "Ge", "Ge", "Ge", "Ge", "Ge", "Ge", "Ge", "Ge", "Ge", "Ge", "Ge", "Ge", "Ge", "Ge", "Ge", "Hf", "Hf", "Hf", "Hf", "Ge", "Hf", "Ge", "Ge", "Ge", "Ge", "Hf", "Ge", "Ge", "Hf", "Hf", "Ge", "Hf", "Hf", "Hf", "Hf", "Cu", "Cu", "Cu", "Cu", "Cu", "Hf", "Hf", "Hf", "Hf", "Hf", "Hf", "Hf", "Hf", "Hf", "Hf", "Cu", "Cu", "Cu", "Cu", "Cu", "Hf", "Hf", "Hf", "Hf", "Hf", "Hf", "Hf", "Hf", "Hf", "Hf", "Cu", "Cu", "Cu", "Cu", "Cu", "Hf", "Hf", "Hf", "Hf", "Hf"], "cartesian_positions_angstrom": [[-1.518, 4.913, -16.652], [5.19, 4.918, -16.624], [1.878, 4.971, -16.554], [0.245, 10.534, -16.516], [-4.782, 4.968, -16.426], [-1.215, 1.495, -15.556], [-3.301, 7.044, -15.366], [1.926, 1.687, -15.389], [0.058, 6.644, -15.291], [3.66, 6.728, -15.289], [-3.086, 3.325, -14.516], [1.692, 8.63, -14.494], [-1.389, 8.816, -14.31], [0.152, 3.757, -14.232], [3.575, 3.764, -14.257], [-1.796, 5.712, -13.964], [5.548, 5.671, -13.931], [1.887, 5.86, -13.797], [-7.488, 5.73, -13.6], [-1.324, 1.907, -12.836], [1.851, 2.194, -12.865], [-4.929, 4.225, -12.676], [-3.82, 6.731, -12.485], [3.78, 7.125, -12.29], [-0.099, 6.705, -12.152], [0.113, 9.352, -11.92], [-2.648, 9.134, -11.766], [-2.285, 4.158, -11.626], [2.088, 4.436, -11.427], [1.89, 7.683, -10.482], [4.403, 5.304, -10.27], [-7.983, 5.768, -10.328], [-2.008, 1.581, -10.228], [2.016, 1.632, -10.239], [-1.976, 7.114, -10.098], [-4.027, 5.704, -9.944], [-0.194, 5.074, -10.067], [1.928, 8.494, -8.12], [0.024, 10.056, -8.144], [4.079, 4.264, -8.044], [-2.059, 2.774, -8.036], [2.064, 2.819, -8.036], [-1.928, 8.526, -8.027], [-4.073, 4.221, -7.999], [-0.009, 4.133, -7.894], [2.007, 7.095, -6.02], [-2.007, 7.095, -6.02], [6.02, 7.095, -6.02], [-6.02, 7.095, -6.02], [-4.013, 5.676, -6.02], [0.0, 0.0, -6.02], [0.0, 5.676, -6.02], [4.013, 5.676, -6.02], [-4.013, 4.257, -4.013], [0.0, 9.932, -4.013], [0.0, 4.257, -4.013], [4.013, 4.257, -4.013], [-2.007, 8.514, -4.013], [2.007, 2.838, -4.013], [2.007, 8.514, -4.013], [-2.007, 2.838, -4.013], [-2.007, 7.095, -2.007], [-6.02, 7.095, -2.007], [2.007, 7.095, -2.007], [6.02, 7.095, -2.007], [-8.027, 5.676, -2.007], [4.013, 5.676, -2.007], [-4.013, 5.676, -2.007], [0.0, 5.676, -2.007], [0.0, 9.932, 0.0], [4.013, 4.257, 0.0], [-4.013, 4.257, 0.0], [0.0, 4.257, 0.0], [2.007, 2.838, 0.0], [-2.007, 2.838, 0.0], [-2.007, 8.514, 0.0], [2.007, 8.514, 0.0], [-6.02, 7.095, 2.007], [6.02, 7.095, 2.007], [-2.007, 7.095, 2.007], [2.007, 7.095, 2.007], [4.013, 5.676, 2.007], [0.0, 5.676, 2.007], [-8.027, 5.676, 2.007], [-4.013, 5.676, 2.007], [4.013, 4.257, 4.013], [0.0, 4.257, 4.013], [0.0, 9.932, 4.013], [-4.013, 4.257, 4.013], [-2.007, 2.838, 4.013], [2.007, 8.514, 4.013], [2.007, 2.838, 4.013], [-2.007, 8.514, 4.013], [6.02, 7.095, 6.02], [2.007, 7.095, 6.02], [-6.02, 7.095, 6.02], [-2.007, 7.095, 6.02], [0.0, 5.676, 6.02], [-4.013, 5.676, 6.02], [4.013, 5.676, 6.02], [0.0, 0.0, 6.02], [-3.96, 4.196, 7.949], [-1.947, 2.774, 8.083], [-0.032, 9.978, 8.019], [-2.053, 8.54, 8.017], [3.962, 4.337, 8.188], [0.042, 4.238, 8.057], [2.017, 2.74, 8.154], [1.977, 8.592, 7.907], [-2.102, 6.897, 9.878], [-1.9, 1.45, 10.227], [-4.002, 5.193, 10.194], [-0.016, 11.069, 10.262], [4.051, 5.573, 10.498], [-6.016, 6.883, 10.223], [0.018, 5.491, 10.217], [1.738, 7.717, 10.114], [-0.477, 8.336, 11.545], [-3.941, 7.784, 11.815], [4.005, 8.355, 11.704], [1.798, 6.051, 12.205], [1.789, 3.484, 12.279], [-1.9, 5.603, 12.38], [-1.363, 2.983, 12.322], [5.368, 4.445, 12.351], [-4.745, 5.098, 12.84], [-0.044, 10.549, 12.958], [1.473, 1.254, 13.643], [-0.042, 6.822, 13.97], [3.532, 6.917, 14.058], [1.675, 8.953, 14.338], [6.212, 6.601, 13.955], [-3.617, 6.896, 14.358], [-1.675, 8.916, 14.581], [3.33, 3.852, 14.545], [-3.102, 3.657, 14.619], [0.07, 3.876, 14.49], [1.746, 5.926, 15.497], [-1.692, 5.883, 15.523], [0.144, 11.006, 15.615], [-5.097, 5.41, 15.637], [4.885, 5.613, 15.974], [1.608, 2.1, 16.637], [0.045, 7.712, 16.767], [3.362, 7.786, 16.752], [-3.285, 7.748, 16.924], [-1.445, 2.124, 16.716], [3.155, 4.55, 17.705], [6.464, 4.472, 17.666], [0.044, 4.596, 17.606], [-6.376, 4.457, 17.68], [-3.124, 4.561, 17.671], [-4.902, 6.519, 18.75], [-1.528, 6.682, 18.814], [0.073, 0.81, 18.723], [1.646, 6.73, 18.766], [4.903, 6.532, 18.652], [3.28, 8.676, 19.795], [-1.545, 2.978, 19.729], [0.03, 8.705, 19.847], [1.63, 2.973, 19.715], [-3.196, 8.678, 19.862], [3.305, 5.433, 20.723], [6.452, 5.473, 20.78], [0.076, 5.395, 20.674], [-6.42, 5.459, 20.786], [-3.187, 5.403, 20.697], [-4.937, 7.53, 21.811], [-1.526, 7.36, 21.738], [0.077, 1.972, 21.772], [1.654, 7.416, 21.722], [4.93, 7.697, 21.82], [-4.872, 3.921, 22.838], [-1.517, 3.981, 22.886], [0.033, 9.536, 22.846], [1.707, 3.981, 22.866], [4.91, 3.844, 22.886]]}, "structure_relaxed_in_r2scan": {"lattice_angstrom": [[8.027, 5.676, 0.0], [-8.027, 5.676, 0.0], [-1.823, 1.292, 40.258]], "species": ["Hf", "Hf", "Hf", "Hf", "Hf", "Cu", "Cu", "Cu", "Cu", "Cu", "Hf", "Hf", "Hf", "Hf", "Hf", "Ge", "Ge", "Ge", "Hf", "Ge", "Ge", "Ge", "Hf", "Hf", "Hf", "Ge", "Ge", "Hf", "Hf", "Ge", "Ge", "Ge", "Ge", "Ge", "Ge", "Ge", "Ge", "Ge", "Ge", "Ge", "Ge", "Ge", "Ge", "Ge", "Ge", "Ge", "Ge", "Ge", "Ge", "Ge", "Ge", "Ge", "Ge", "Ge", "Ge", "Ge", "Ge", "Ge", "Ge", "Ge", "Ge", "Ge", "Ge", "Ge", "Ge", "Ge", "Ge", "Ge", "Ge", "Ge", "Ge", "Ge", "Ge", "Ge", "Ge", "Ge", "Ge", "Ge", "Ge", "Ge", "Ge", "Ge", "Ge", "Ge", "Ge", "Ge", "Ge", "Ge", "Ge", "Ge", "Ge", "Ge", "Ge", "Ge", "Ge", "Ge", "Ge", "Ge", "Ge", "Ge", "Ge", "Ge", "Ge", "Ge", "Ge", "Ge", "Ge", "Ge", "Ge", "Ge", "Ge", "Ge", "Ge", "Ge", "Ge", "Ge", "Ge", "Hf", "Hf", "Hf", "Hf", "Ge", "Hf", "Ge", "Ge", "Ge", "Ge", "Hf", "Ge", "Ge", "Hf", "Hf", "Ge", "Hf", "Hf", "Hf", "Hf", "Cu", "Cu", "Cu", "Cu", "Cu", "Hf", "Hf", "Hf", "Hf", "Hf", "Hf", "Hf", "Hf", "Hf", "Hf", "Cu", "Cu", "Cu", "Cu", "Cu", "Hf", "Hf", "Hf", "Hf", "Hf", "Hf", "Hf", "Hf", "Hf", "Hf", "Cu", "Cu", "Cu", "Cu", "Cu", "Hf", "Hf", "Hf", "Hf", "Hf"], "cartesian_positions_angstrom": [[-1.526, 4.983, -16.624], [5.171, 4.966, -16.582], [1.908, 5.022, -16.53], [0.22, 10.614, -16.492], [-4.801, 5.059, -16.427], [-1.315, 1.604, -15.513], [-3.332, 7.141, -15.354], [1.959, 1.81, -15.329], [0.101, 6.747, -15.326], [3.731, 6.838, -15.227], [-3.117, 3.488, -14.439], [1.723, 8.772, -14.459], [-1.369, 8.87, -14.288], [0.146, 3.834, -14.228], [3.603, 3.832, -14.236], [-1.772, 5.826, -13.984], [5.616, 5.706, -13.878], [1.904, 5.965, -13.81], [-7.434, 5.865, -13.598], [-1.328, 1.998, -12.838], [1.879, 2.367, -12.732], [-4.917, 4.234, -12.462], [-3.825, 6.787, -12.498], [3.809, 7.161, -12.246], [-0.096, 6.838, -12.18], [0.118, 9.483, -11.92], [-2.565, 9.1, -11.764], [-2.186, 4.243, -11.627], [1.931, 4.673, -11.35], [1.9, 7.663, -10.44], [4.42, 5.245, -10.327], [-8.033, 5.755, -10.199], [-2.037, 1.588, -10.208], [1.985, 1.583, -10.221], [-2.037, 7.068, -10.109], [-4.111, 5.64, -9.982], [-0.288, 5.206, -9.984], [1.926, 8.496, -8.104], [-0.009, 10.01, -8.099], [4.073, 4.275, -8.064], [-2.041, 2.777, -8.027], [2.074, 2.829, -8.041], [-1.979, 8.489, -8.043], [-4.066, 4.202, -7.995], [0.005, 4.14, -7.881], [2.007, 7.095, -6.02], [-2.007, 7.095, -6.02], [6.02, 7.095, -6.02], [-6.02, 7.095, -6.02], [-4.013, 5.676, -6.02], [0.0, 0.0, -6.02], [0.0, 5.676, -6.02], [4.013, 5.676, -6.02], [-4.013, 4.257, -4.013], [0.0, 9.932, -4.013], [0.0, 4.257, -4.013], [4.013, 4.257, -4.013], [-2.007, 8.514, -4.013], [2.007, 2.838, -4.013], [2.007, 8.514, -4.013], [-2.007, 2.838, -4.013], [-2.007, 7.095, -2.007], [-6.02, 7.095, -2.007], [2.007, 7.095, -2.007], [6.02, 7.095, -2.007], [-8.027, 5.676, -2.007], [4.013, 5.676, -2.007], [-4.013, 5.676, -2.007], [0.0, 5.676, -2.007], [0.0, 9.932, 0.0], [4.013, 4.257, 0.0], [-4.013, 4.257, 0.0], [0.0, 4.257, 0.0], [2.007, 2.838, 0.0], [-2.007, 2.838, 0.0], [-2.007, 8.514, 0.0], [2.007, 8.514, 0.0], [-6.02, 7.095, 2.007], [6.02, 7.095, 2.007], [-2.007, 7.095, 2.007], [2.007, 7.095, 2.007], [4.013, 5.676, 2.007], [0.0, 5.676, 2.007], [-8.027, 5.676, 2.007], [-4.013, 5.676, 2.007], [4.013, 4.257, 4.013], [0.0, 4.257, 4.013], [0.0, 9.932, 4.013], [-4.013, 4.257, 4.013], [-2.007, 2.838, 4.013], [2.007, 8.514, 4.013], [2.007, 2.838, 4.013], [-2.007, 8.514, 4.013], [6.02, 7.095, 6.02], [2.007, 7.095, 6.02], [-6.02, 7.095, 6.02], [-2.007, 7.095, 6.02], [0.0, 5.676, 6.02], [-4.013, 5.676, 6.02], [4.013, 5.676, 6.02], [0.0, 0.0, 6.02], [-3.991, 4.189, 7.912], [-1.937, 2.82, 8.039], [0.016, 9.906, 7.972], [-2.049, 8.545, 8.001], [3.987, 4.329, 8.167], [0.055, 4.266, 8.072], [2.023, 2.754, 8.137], [2.018, 8.505, 8.024], [-2.069, 6.817, 9.78], [-1.806, 1.396, 10.081], [-3.877, 5.056, 10.192], [0.039, 11.03, 10.177], [4.063, 5.608, 10.408], [-5.957, 6.824, 10.147], [0.122, 5.664, 10.124], [1.903, 8.315, 10.484], [-0.544, 8.267, 11.443], [-3.926, 7.624, 11.774], [4.276, 8.242, 11.7], [1.828, 6.054, 12.147], [1.867, 3.475, 12.178], [-1.922, 5.467, 12.304], [-1.135, 2.871, 12.334], [5.261, 4.408, 12.289], [-4.745, 5.004, 12.813], [-0.067, 10.506, 12.824], [1.469, 1.2, 13.574], [-0.06, 6.783, 13.902], [3.542, 6.927, 14.05], [1.654, 8.931, 14.294], [6.27, 6.536, 14.012], [-3.622, 6.848, 14.315], [-1.72, 8.931, 14.516], [3.273, 3.758, 14.537], [-3.066, 3.629, 14.615], [0.079, 3.851, 14.549], [1.751, 5.907, 15.476], [-1.7, 5.841, 15.492], [0.153, 10.947, 15.548], [-5.072, 5.344, 15.605], [4.753, 5.652, 15.939], [1.568, 2.055, 16.619], [0.006, 7.721, 16.732], [3.299, 7.827, 16.75], [-3.303, 7.731, 16.878], [-1.495, 2.111, 16.748], [3.115, 4.499, 17.677], [6.395, 4.471, 17.618], [0.004, 4.554, 17.609], [-6.43, 4.474, 17.688], [-3.174, 4.552, 17.674], [-4.916, 6.529, 18.743], [-1.572, 6.618, 18.751], [0.022, 0.824, 18.776], [1.606, 6.664, 18.728], [4.815, 6.516, 18.637], [3.228, 8.652, 19.766], [-1.604, 2.972, 19.728], [-0.021, 8.667, 19.779], [1.57, 2.949, 19.694], [-3.227, 8.652, 19.802], [3.241, 5.366, 20.709], [6.411, 5.399, 20.756], [0.024, 5.361, 20.68], [-6.448, 5.382, 20.775], [-3.224, 5.354, 20.706], [-4.925, 7.47, 21.764], [-1.557, 7.354, 21.775], [-0.009, 1.836, 21.698], [1.619, 7.39, 21.701], [4.867, 7.597, 21.791], [-4.9, 3.847, 22.827], [-1.57, 3.895, 22.851], [-0.009, 9.469, 22.812], [1.655, 3.885, 22.814], [4.867, 3.775, 22.84]]}}], "notes_on_the_results": {"notes": ["in its cell the two crystals have mixed, so the interface isn't abrupt: the barrier there is that of the mixed layer found, and not of the contact's own crystal and face, and the interface energy includes the heat of that reaction, as far as this thin cell and short search let it go", "the search could add or remove atoms at the chemical potentials given, as if from a reservoir, and the interface energy includes what that gained; had the two crystals been their only source, with pure elements left over, the same cells would give −0.21 J/m², or less if those elements reacted in turn"]}, "run_times": ["structure search with the learned potential PET-MAD, 4 runs (173 to 217 atoms): 797 to 1,527 s each on 16 vCPUs (AMD EPYC).", "r²SCAN relaxation in our DFT code (177 atoms): 515 s on 60 vCPUs (AMD EPYC).", "r²SCAN single point in our DFT code (177 atoms): 1,543 s on 60 vCPUs (AMD EPYC)."]}